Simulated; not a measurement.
{"formula": "BiPaO4", "space_group": "I4_1/amd", "property": "band gap under pressure", "method": {"name": "r²SCAN, from cells of slightly less and more volume with the shape and atoms relaxed, at 0 K", "program": "dft", "known_error": "In our tests of r²SCAN on nine mostly stiff crystals without moments, the gap's dE/d ln V was on average 1.0 eV from the measured one and its dE/dP 7 meV per GPa, though a soft crystal's error per GPa can be many times that."}, "notes": ["The slopes leave out spin–orbit coupling, which can change them.", "The remaining notes are on the crystal's structure and ground state.", "Few compounds of Pa have been made, so a missing competing phase is likelier than usual.", "Where empty 5f levels set the gap, that in r²SCAN can be far narrower than a hybrid functional's, and we haven't tested it against measurement.", "With spin–orbit coupling a gap in r²SCAN is usually too narrow, so it needn't be nearer the real one than the gap without."], "caution": "Some of these results are doubtful; see the notes after them.", "values": {"gap_slope_with_pressure_meV_per_GPa": -1.2, "gap_slope_with_log_volume_eV": 0.24, "least_direct_gap_slope_with_log_volume_eV": -0.47, "hydrostatic_bulk_modulus_GPa": 196}, "structure": {"origin_choice": 2, "cell": {"a": 5.496, "c": 10.854}, "sites": [["Bi", "4a", 0, 0.75, 0.125], ["Pa", "4b", 0, 0.25, 0.375], ["O", "16f", 0.2696, 0, 0]], "relaxed_in": "r²SCAN", "starting_structure": "a guess, made by putting other elements into another crystal's structure, and relaxing or resizing it with learned potentials"}, "ground_state": {"method": "r²SCAN", "program": "dft", "energy_above_hull_meV_per_atom": 17, "band_gap_eV": 2.44, "band_gap_with_spin_orbit_eV": 2.3, "magnetic_order": "none"}, "notes_on_the_results": {"notes": ["With 2% less and more volume (steps of 0.02 in ln V), and the shape and atoms relaxed, the pressure changes by +4.10 and −3.76 GPa, which is a bulk modulus of 196 GPa. Each 1% of volume changes a by 0.35% and c by 0.31%.", "The r²SCAN gap changes by −7 meV when squeezed and by +2 meV when stretched, so dE/d ln V is 0.24 eV and dE/dP is −1.2 meV per GPa. The two sides differ, so that slope is rough.", "The least direct gap changes by +7 meV when squeezed and by −12 meV when stretched, so its dE/d ln V is −0.47 eV and its dE/dP is 2.4 meV per GPa. The two sides differ, so that slope is rough.", "A slope of under 1 eV in the volume is within the method's error, so even its sign is unsure.", "The remaining notes are on the crystal's structure and ground state.", "The crystal lies 17 meV per atom above another structure of this formula, one from our own calculations in space group R-3m."]}, "run_times": {"this_property": ["r²SCAN relaxation in a fixed cell, 5 runs (12 atoms, 245 k-points): from 5 s (1 step) to 13 s (3 steps) on 16 vCPUs (Intel Xeon), summing to 42 s.", "r²SCAN single point with band energies, 3 runs (12 atoms, 75 k-points, bands at 43 k-points): 17 to 22 s each on 4 vCPUs (Intel Xeon), summing to 60 s.", "Together these used 15 vCPU-minutes."]}}